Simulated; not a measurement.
{"step": "BH2Br* → BHBr* + H*", "face": "Mo(321)", "about": "Part of a network of reactions for the thermal atomic layer deposition of Mo on itself. The slab was cut from the crystal at rev-vdW-DF2's lattice (a = 3.149 Å), and is 8.2 Å thick, with its lowest 45% of atoms held. It has narrow (110) terraces, between close-packed steps. In rev-vdW-DF2's tests of this slab with Cl, CO and an adatom, a finer k-mesh than the energies' moved an energy of adsorption by up to 0.02 eV (0.9%), a wider cell (where the site was the same) by 0.010 eV (0.5%), and more held layers by 0.007 eV (0.4%), where the percentages are of those energies' mean size.", "method": "Plane-wave PAW DFT in our DFT code. rev-vdW-DF2 made the structures and vibrations, from starts that learned potentials proposed, and r²SCAN+rVV10, optB88-vdW and RPBE are single points on those structures. optB88-vdW is close kin to rev-vdW-DF2, so their agreement shows little, and RPBE has no dispersion, so it binds large fragments too weakly. A star marks what is adsorbed. Each fragment is alone in its cell on a clean face, where a film that grows is crowded and rough. Energies are electronic, with no zero-point energy unless they say so. The slab is Mo66, with its lowest 30 atoms held, in a cell of 1.11 nm² by 25 Å, with a dipole correction. Its k-mesh is 2×2 shifted for structures and 3×3 for energies, which are extrapolated from a Gaussian smearing of 0.2 eV. Each energy had a search for lower electronic states. rev-vdW-DF2's also tested for a magnet, and the other methods have spin only where it found one. Wavenumbers are with the slab held still, so by the reduced mass the stretch of a bond to one of its atoms is too low, by up to about half where that atom is much the lighter. Reactants and products are each at their lowest found, and apart, from runs that aren't among those timed here. Free molecules and solids were relaxed in rev-vdW-DF2 too, in cells and meshes of their own, and each method has one cutoff for them and the slab. Atoms count as bonded within 1.22 times the sum of their covalent radii plus 0.1 Å, and hollows of different stacking aren't told apart.", "search": "The learned potential PET-MAD began 18 scans and 40 guesses with the bonds half made, and refined the lowest, which it also tried at 24 other places. Another learned potential climbed from 32 copies of the lowest tops. DFT tried 3 of the lowest paths, and a lower one may exist. Moves between sites and conformers are taken to be faster than the step. One calculator jumped between all these structures, which is the likely cause of any warning on its trajectory's energy.", "known_errors": ["Against 15 barriers of small molecules on Ru, Rh, Ir and NiAl, derived from measurements (three are those of functionals that match molecular beams, one of them RPBE), the mean absolute error was 0.41 eV (46% of the mean size) in rev-vdW-DF2, 0.50 (55%) in r²SCAN+rVV10, 0.35 (39%) in optB88-vdW and 0.16 (18%) in RPBE. On average rev-vdW-DF2 put the 7 from the gas 0.56 eV (77%) too low, the 5 splittings on the surface 0.29 eV (31%) too low and the 3 recombinations 0.28 eV (22%) too high. In rev-vdW-DF2, 29 differences between them of over 0.2 eV (0.87 on average) were 58% off, and 86% had the right sign. So rev-vdW-DF2 missed our pass mark (0.2 eV and 25%, with differences under 50% off and 85% right in sign). RPBE met it. Trends between faces are barely tested. No measured case had a halogen, a precursor or a large ligand, or was on Mo or a silicide.", "A random 162 steps were searched again on PET-MAD alone, about three times as hard and from another seed. In rev-vdW-DF2 its top was over 0.1 eV lower (about 14% of a typical barrier) in 24, and that much higher in 11. Only 10 of the lower ones were converged saddles that lead to the products, and those were at most 0.5 eV lower.", "As a test of the program alone, VASP made r²SCAN+rVV10 single points on the same structures for 1099 steps of smaller fragments without spin. Its barriers differed from our DFT code's by a mean 0.004 eV (0.6% of their mean size), and by at most 0.03."], "outcome": "The top is a saddle that was converged on DFT's forces, with a negative curvature along its mode. DFT relaxations from its two sides gave the structures before and after it. Those could stop at 0.05 eV/Å, so either may be a shelf and no true minimum.", "top_above_the_reactants_eV": {"rev-vdW-DF2": 0.61, "r²SCAN+rVV10": 0.59, "optB88-vdW": 0.63, "RPBE": 0.48, "range": "0.15 eV, 26% of their mean size (0.04 eV without RPBE)"}, "top_above_the_free_molecule_eV": {"rev-vdW-DF2": -2.35, "r²SCAN+rVV10": -2.63, "optB88-vdW": -2.17, "RPBE": -1.53, "range": "1.10 eV, 51% of their mean size (0.46 eV without RPBE)", "signs": "agree"}, "reaction_energy_eV": {"rev-vdW-DF2": 0.06, "r²SCAN+rVV10": 0.03, "optB88-vdW": 0.06, "RPBE": 0.0, "range": "0.06 eV, of values near zero (0.03 eV without RPBE)", "signs": "too near zero to tell"}, "rates": {"about": "By transition-state theory, at kT/h over the highest in free energy of the top and the two sides, with no tunnelling, diffusion or count of equivalent paths. Where two fragments meet, a constant is per site, and is to be multiplied by both coverages. The adsorbate's atoms vibrate harmonically on a rigid slab, with imaginary modes and those under 50 cm⁻¹ raised to that, which understates the entropy of what is loosely bound.", "°C": [200, 300, 400], "forward": {"rev-vdW-DF2_zero_point_change_to_the_top_eV": -0.09, "rev-vdW-DF2_prefactor_over_the_top_at_300_°C_per_s": "1.0e+13", "log10_rate_constant_per_s": {"rev-vdW-DF2": [7.5, 8.5, 9.2], "r²SCAN+rVV10": [7.6, 8.6, 9.3], "optB88-vdW": [7.2, 8.2, 9.0], "RPBE": [8.8, 9.6, 10.1], "range": [1.6, 1.4, 1.1], "range_without_RPBE": [0.4, 0.4, 0.3]}}, "backward": {"rev-vdW-DF2_zero_point_change_to_the_top_eV": -0.02, "rev-vdW-DF2_prefactor_over_the_top_at_300_°C_per_s": "2.7e+12", "log10_rate_constant_per_s": {"rev-vdW-DF2": [6.9, 7.8, 8.5], "r²SCAN+rVV10": [6.6, 7.7, 8.4], "optB88-vdW": [6.6, 7.6, 8.3], "RPBE": [7.5, 8.4, 9.0], "range": [0.9, 0.8, 0.7], "range_without_RPBE": [0.3, 0.2, 0.2]}}, "from_the_gas": {"about": "Of an ideal gas that is trapped at every collision, and then either leaves or takes this step, on 15 sites a nm².", "collisions_per_site_and_s_at_10_Pa": [8400.0, 7600.0, 7000.0], "log10_chance_per_collision": {"rev-vdW-DF2": [0.0, 0.0, 0.0], "r²SCAN+rVV10": [0.0, 0.0, 0.0], "optB88-vdW": [0.0, 0.0, 0.0], "RPBE": [0.0, 0.0, 0.0], "range": [0.0, 0.0, 0.0], "range_without_RPBE": [0.0, 0.0, 0.0]}}}, "in_rev-vdW-DF2": {"apart": {"BH2Br*": "B to 3 Mo; H to 1 Mo (×2); Br to 2 Mo", "BHBr*": "B to 3 Mo; H to 1 Mo; Br to 2 Mo", "H*": "H to 2 Mo"}, "along_the_path": {"before": {"eV_against_the_top_on_the_structures_mesh": -0.12, "parting_B1–H2_Å": 1.34, "bonded": "B to 3 Mo; H to 1 Mo (×2); Br to 1 Mo"}, "top": {"eV_against_the_top_on_the_structures_mesh": 0.0, "parting_B1–H2_Å": 1.9, "bonded": "B to 3 Mo; H to 3 Mo; H to 1 Mo; Br to 1 Mo"}, "after": {"eV_against_the_top_on_the_structures_mesh": 0.0, "parting_B1–H2_Å": 2.01, "bonded": "B to 3 Mo; H to 3 Mo; H to 1 Mo; Br to 1 Mo"}}, "at_the_top": {"bonds_to_the_slab_Å": {"B1–Mo(s)": [2.19, 2.28, 2.33], "H2–Mo(s)": [1.91, 2.01, 2.14], "H3–Mo(s)": [1.99], "Br4–Mo(s)": [2.74]}, "own_bonds_Å": {"B1–H3": 1.27, "B1–Br4": 2.03}, "bader_charge_e": -1.02, "bader_charges_e": {"B1": 0.38, "H2": -0.39, "H3": -0.53, "Br4": -0.49}, "work_function_eV": {"clean": 4.45, "with_it": 4.48}, "d_band_centre_of_the_bonded_atoms_when_clean_eV": -0.19, "largest_move_of_a_slab_atom_Å": 0.23, "wavenumbers_cm-1": "167i 50 74 143 364 433 599 621 888 1097 1183 2025", "structure_Å": "B1 0.00 0.00 0.88; H2 1.23 1.24 0.11; H3 -0.91 0.63 1.50; Br4 1.26 -0.83 2.24; Mo(s) 0.21 0.59 -1.37; Mo(s) -2.03 -0.18 0.08; Mo(s) 0.21 -2.12 0.06; Mo(s) 3.18 1.13 -0.76; Mo(s) 1.18 3.06 -0.73"}}, "notes": ["No barrier was sought between the gas and its adsorbed state."], "run_times": ["a search for a fragment's poses with the learned potential PET-MAD (70 atoms): 118 s on 16 vCPUs (Intel Xeon).", "a search for a step's saddles with the learned potential PET-MAD (70 atoms): 1,450 s on 16 vCPUs (AMD EPYC).", "rev-vdW-DF2 search for a saddle and its ends in our DFT code, with the learned potential PET-MAD choosing the steps, 2 runs (70 atoms): 404 to 708 s each on 16 vCPUs (AMD EPYC).", "rev-vdW-DF2 relaxation of a slab in our DFT code (66 atoms): 29 s on 16 vCPUs (AMD EPYC).", "rev-vdW-DF2 single point on a slab in our DFT code, with a search for lower electronic states, 3 runs (66 to 70 atoms): 16 to 875 s each on 16 vCPUs (AMD EPYC, Intel Xeon).", "r²SCAN+rVV10 single point on a slab in our DFT code, with a search for lower electronic states, 2 runs (66 to 70 atoms): 117 to 151 s each on 16 vCPUs (AMD EPYC).", "optB88-vdW single point on a slab in our DFT code, with a search for lower electronic states, 2 runs (66 to 70 atoms): 36 to 46 s each on 16 vCPUs (AMD EPYC).", "RPBE single point on a slab in our DFT code, with a search for lower electronic states, 2 runs (66 to 70 atoms): 34 to 60 s each on 16 vCPUs (AMD EPYC, Intel Xeon).", "searches for saddles and their ends with a learned potential, and not DFT (70 atoms): 23 s on one shared H100.", "rev-vdW-DF2 force constants of an adsorbate by finite differences in our DFT code (70 atoms): 304 s on 16 vCPUs (AMD EPYC)."]}